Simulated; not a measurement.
{"formula": "BaSe", "space_group": "Fm-3m", "property": "the gap in a hybrid whose share of exact exchange follows the crystal's screening", "method": {"name": "a dielectric-dependent hybrid, starting from the crystal as relaxed in r²SCAN+rVV10", "program": "dft", "run_in": "DD-r²SCANH with spin–orbit coupling", "in_general": "DD-r²SCANH is r²SCAN with a share 1/ε∞ of exact exchange at every range. Elements beyond Ni bring spin–orbit coupling, except beside some lanthanides. Zero-point motion, narrowing wide gaps by up to 1 eV, is omitted. Allowing for both, over 39 solids (Riemelmoser et al., 2026, Nat. Commun. 17, 8323) its mean error was 0.1 eV for gaps under 4.5 eV and 0.4 above. HSE06 rivals it only below 2 eV. The DFT code gives the permittivity and the levels, and our own scripts find the band edges among them.", "caveats": ["This hybrid has no fitted number, but its authors chose r²SCAN as its base by agreement with measured band gaps, and this crystal may have been among those compared."]}, "notes": ["That share is the inverse of the electronic permittivity, which by perturbation theory in r²SCAN is 4.79."], "values": {"band_gap_by_DD-r²SCANH_in_eV": 3.34, "excess_of_the_least_direct_gap_over_the_band_gap_by_DD-r²SCANH_in_eV": 0.21, "electronic_permittivity_by_r²SCAN": 4.79}, "structure": {"cell": {"a": 6.608}, "sites": [["Ba", "4a", 0, 0, 0], ["Se", "4b", 0.5, 0.5, 0.5]], "relaxed_in": "r²SCAN+rVV10", "starting_structure": "a measured one from the Crystallography Open Database"}, "notes_on_the_results": {"notes": ["The DFT code calculated the crystal as relaxed in r²SCAN+rVV10, with no atom moved, in the dielectric-dependent hybrid DD-r²SCANH, which here is r²SCAN with 20.9% exact exchange at every range.", "Band gap in DD-r²SCANH, with spin–orbit coupling: 3.34 eV, indirect, from Γ to X. The least direct gap is 3.55 eV, at X. Without the coupling the band gap is 3.48 eV."]}, "run_times": {"this_calculation": ["r²SCAN DFPT permittivity and Born charges with their ground state (2 atoms, 6×6×6 k-mesh, 6×6×6 k-mesh for the field's response in a reduced basis): 19 s on 4 vCPUs (Intel Xeon).", "r²SCAN-based global hybrid single point with band energies (2 atoms, 5×5×5 k-mesh, bands at 2 k-points): 24 s on 16 vCPUs (Intel Xeon).", "r²SCAN+SOC single point with band energies (2 atoms, 5×5×5 k-mesh, with a search for the band edges over many further k-points): 8 s on 4 vCPUs (Intel Xeon).", "r²SCAN-based global hybrid+SOC single point with band energies (2 atoms, 5×5×5 k-mesh, bands at 1 k-point): 18 s on 16 vCPUs (Intel Xeon).", "Together these used 13 vCPU-minutes."]}}